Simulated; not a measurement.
{"formula": "TbIr4B4", "space_group": "P4_2/n", "property": "surface energy and work function", "of": {"face": "(1 0 0)", "termination": "half a plane of Tb, with Ir at 0.83 Å beneath it as cut"}, "method": {"name": "r²SCAN on a slab", "program": "our DFT code", "known_error": "In our r²SCAN tests, work functions were 0.2 eV too low on average and up to 0.7 (37 faces of 16 crystals), and five elements' mean surface energies within 21% of measurement; compounds' are untested."}, "notes": ["The surface stress is rough: in our test on one face of a metal, it went from 0.8 to 1.9 N/m with the mesh and the thickness.", "The cut leaves half of one plane on each side, and a face that ends in a whole plane can have very different values.", "The slab is bare and stoichiometric. A learned potential (PET-OMat) chose its cut and starting positions, from which r²SCAN relaxed it. A reconstruction may have been missed, and no other thickness was tried.", "The values leave out spin–orbit coupling.", "The remaining notes are on the crystal's structure and ground state.", "Tb is calculated as trivalent, with its 4f electrons held in the core, so their moment and levels are left out. Its PAW file is pslibrary's, regenerated with an added f projector that was set by agreement with VASP.", "The ground state's values with spin–orbit coupling are our DFT code's without it, plus the changes that VASP finds in r²SCAN, since our DFT code can't add it with our PAW files that hold 4f electrons in the core."], "values": {"surface_energy_J_per_m2": 1.8, "work_function_eV": 3.75, "tensile_surface_stress_averaged_over_directions_N_per_m": -0.2, "outer_atoms_move_out_from_slab_middle_A": {"Tb": -0.43}}, "structure": {"origin_choice": 2, "cell": {"a": 7.604, "c": 3.962}, "sites": [["Tb", "2a", 0.25, 0.25, 0.25], ["Ir", "8g", 0.0895, 0.6408, 0.1381], ["B", "8g", 0.0273, 0.9072, 0.1399]], "relaxed_in": "r²SCAN", "starting_structure": "a calculated one from the Materials Project", "slab": {"atoms": 72, "thickness_A": 15.2, "surface_cell": {"a": 7.6, "b": 7.92, "gamma": 90.0}}}, "ground_state": {"method": "r²SCAN", "program": "our DFT code", "energy_above_hull_meV_per_atom": 0, "magnetic_order_without_4f_moments": "none"}, "notes_on_the_results": {"notes": ["The cut breaks 19.9 Ir–Ir (2.88 to 2.95 Å), 13.3 Tb–B (2.87 to 3.14 Å), 13.3 Tb–Ir (3.12 to 3.24 Å) and 6.6 Ir–B (2.08 Å) bonds per nm², besides 6.6 Tb–B (3.42 Å) contacts, for the two new faces together.", "Another cut of this face gives 1.9 J/m², as the mean of its two sides."]}, "run_times": {"this_property": ["The learned potential PET-OMat, first guess at the structure, which DFT may not use (18 atoms): 15 s on 4 vCPUs (AMD EPYC).", "The learned potential PET-OMat, screening and relaxations of candidate slabs, 4 runs: from 1.8 min (at most 112 atoms, 1 face) to 5.3 min (at most 112 atoms, 13 faces) on 16 vCPUs, summing to 12 min.", "Our DFT code, r²SCAN relaxation in a fixed cell, 5 runs (cell with vacuum): from 85 s (54 atoms, 25 k-points, 7 steps) to 4.5 min (72 atoms, 25 k-points, 13 steps) on 16 vCPUs (Intel Xeon), summing to 13 min.", "Our DFT code, r²SCAN single point, 10 runs: from 35 s (18 atoms, 1,088 k-points) to 4.5 min (72 atoms, 56 k-points, cell with vacuum) on 16 vCPUs (Intel Xeon), summing to 25 min.", "Together these used 13 vCPU-hours.", "These runs were for 5 cuts of its faces together."]}}